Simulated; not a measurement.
{"formula": "LaOCl", "space_group": "P4/nmm", "property": "an insulator's optical gap, which is its quasiparticle gap less the exciton's binding", "method": {"name": "G₀W₀ with the Bethe–Salpeter equation, starting from the crystal as relaxed in r²SCAN", "program": "dft", "as_run": ["Optical gap by G₀W₀ and the Bethe–Salpeter equation, in the DFT code, from r²SCAN's states on its structure from r²SCAN. Spin–orbit coupling, phonons and the ions' screening are left out. G₀W₀'s gap includes the effect of the self-energy's off-diagonal terms."], "by_quantity": ["optical gap: G₀W₀ and the Bethe–Salpeter equation, for the lowest exciton, which may be dark or indirect"], "in_general": "The lowest singlet exciton's binding energy is taken off G₀W₀'s gap from r²SCAN. Spin–orbit coupling, phonons and the ions' screening are left out. The result missed 45 measured optical gaps above 3 eV by 0.4 eV on average, against HSE06's 0.8. It averaged 0.3 eV too low above 5 eV. Those tests extrapolated the basis, where this calculation takes the DFT code's correction for it, and their errors needn't hold where compact d or f levels form a band edge. None of these tests had the self-energy's off-diagonal terms. The DFT code calculates the quasiparticle levels and solves the equation. Our own scripts extrapolate both in k-points, apply the DFT code's correction for the incomplete basis and the effect of its off-diagonal terms, subtract the binding from the gap, and use the Wannier–Mott formula for an exciton that is too wide.", "caveats": ["No parameter was fitted to measurement, but r²SCAN is G₀W₀'s usual start here because it came nearest to measured gaps in tests, which may have included this crystal."]}, "caution": "Some of these results are doubtful; see the notes after them.", "values": {"optical_gap_by_G₀W₀_and_the_Bethe–Salpeter_equation_in_eV": 5.91, "energy_of_the_lowest_direct_exciton_by_G₀W₀_and_the_Bethe–Salpeter_equation_in_eV": 5.96, "excess_of_the_least_direct_gap_over_the_band_gap_by_G₀W₀_before_the_exciton_in_eV": 0.05, "binding_energy_of_the_exciton_that_the_optical_gap_counts_in_eV": 0.53, "band_gap_by_G₀W₀_before_the_exciton_in_eV": 6.44, "is_found_to_have_a_dark_or_weak_lowest_exciton_with_no_bright_line_within_0.4_eV_(counted_as_no_if_its_brightness_isn't_calculated)": false}, "structure": {"origin_choice": 2, "cell": {"a": 4.119, "c": 6.947}, "sites": [["La", "2c", 0.25, 0.25, 0.1744], ["O", "2a", 0.75, 0.25, 0], ["Cl", "2c", 0.25, 0.25, 0.6317]], "relaxed_in": "r²SCAN", "starting_structure": "a measured one from the Crystallography Open Database"}, "notes_on_the_results": {"notes": ["Optical gap by G₀W₀ and the Bethe–Salpeter equation, in the DFT code, from r²SCAN's states on its structure from r²SCAN. Spin–orbit coupling, phonons and the ions' screening are left out. G₀W₀'s gap includes the effect of the self-energy's off-diagonal terms.", "Band gap by G₀W₀: 6.44 eV, indirect, from a point near k = (0.14, 0.14, 0) to Γ. The least direct gap is 6.49 eV, at Γ. Other k-points, in another valley or along a flat band, lie so near an edge in energy that whether the gap is direct is too close to tell. Taken at face value, the valence band is 0.01 eV lower at a point near k = (0.23, 0, 0.5) than at a point near k = (0.14, 0.14, 0). In r²SCAN the valence-band top is at Γ, where G₀W₀'s band is too near its own top to tell which is higher. Here k is in the reciprocal axes of the conventional cell. The band gap includes +0.09 eV from the DFT code's correction for its incomplete basis, and −0.43 eV from the self-energy's off-diagonal terms, which let the bands mix. The Bethe–Salpeter equation is solved without either, and the binding energy is then adjusted by a rough estimate of their effect.", "On r²SCAN's bands, all moved by one shift, the equation binds the lowest singlet exciton by 0.63 eV below the least direct gap, with an electronic permittivity of 3.72 in the random-phase approximation, after numerical corrections to the 0.60 and 0.59 eV that meshes of 128 and 405 k-points give. On G₀W₀'s own levels, by a run on a coarse mesh, that becomes 0.53 eV.", "The lowest singlet (2 states alike) is dark, with an oscillator strength under 0.0001 per nm³. It sets the optical gap all the same, since it can still absorb a little, by itself or with a phonon. The first bright line lies about 244 meV above it.", "Optical gap: 5.91 eV, with a numerical error of about 0.27 eV. That error's share from the basis isn't measured for this crystal, but is taken as 40% of G₀W₀'s correction for it, and at least 0.25 eV. The binding energy is taken off the band gap, which lies a little under the least direct one.", "r²SCAN can mix the empty f levels of La with the d levels, which the off-diagonal terms can undo. Any remark on the bands' order is for the states before they mix.", "The compact f levels of La converge very slowly with the basis in GW, so where they form a band edge, the gap rests on the DFT code's correction for that basis, and may be off by a few tenths of an eV.", "The self-energy's off-diagonal terms, which G₀W₀ usually leaves out, are included here."], "on_the_method": {"caveats": ["The compact f levels of La converge very slowly with the basis in GW, so where they form a band edge, the gap rests on the DFT code's correction for that basis, and may be off by a few tenths of an eV.", "The self-energy's off-diagonal terms, which G₀W₀ usually leaves out, are included here."], "uncertainty_of_the_calculation": {"optical gap": "0.27 eV"}}}, "run_times": {"this_calculation": ["G₀W₀@r²SCAN quasiparticle energies with their ground state, 2 runs (6 atoms, 292 bands, 100 eV screening cutoff): 24 s (32 k-points) and 44 s (64 k-points) on 4 vCPUs (Intel Xeon).", "G₀W₀@r²SCAN quasiparticle energies without the basis correction, with their ground state (6 atoms, 64 k-points, 292 bands, 100 eV screening cutoff): 2.5 min on 4 vCPUs (Intel Xeon).", "G₀W₀@r²SCAN quasiparticle energies with the basis correction, with their ground state (6 atoms, 64 k-points, 216 bands, 100 eV screening cutoff): 2.5 min on 4 vCPUs (Intel Xeon).", "G₀W₀@r²SCAN quasiparticle energies with the basis correction and off-diagonal terms, with their ground state (6 atoms, 64 k-points, 257 bands, 100 eV screening cutoff): 2.6 min on 4 vCPUs (Intel Xeon).", "r²SCAN single point with band energies, 3 runs (6 atoms): from 3 s (72 k-points, bands at 11 k-points) to 7 s (384 k-points, bands at 53 k-points) on 4 vCPUs (AMD EPYC), summing to 15 s.", "r²SCAN DFPT permittivity and Born charges with their ground state (6 atoms, 100 k-points): 26 s on 4 vCPUs (AMD EPYC).", "BSE@r²SCAN singlet and triplet excitons with their ground state and RPA screening, 5 runs (6 atoms): from 9 s (75 k-points, 6 valence and 12 conduction bands, 95 empty bands in the screening, 50 eV screening cutoff) to 3.0 min (405 k-points, 6 valence and 12 conduction bands, 95 empty bands in the screening, 50 eV screening cutoff) on 16 vCPUs, summing to 5.8 min.", "BSE@G₀W₀@r²SCAN singlet exciton with its quasiparticle energies and ground state (6 atoms, 128 k-points, 6 valence and 12 conduction bands, 268 empty bands in the screening, 100 eV screening cutoff): 4.0 min on 16 vCPUs (Intel Xeon).", "Together these used 3.3 vCPU-hours."]}}